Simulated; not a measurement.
{"formula": "Ba3Al2Ge4", "space_group": "C2/m", "property": "plasma frequency and Fermi velocity", "method": {"name": "r²SCAN", "program": "The DFT code and BoltzTraP2 26.3.1", "known_error": "In our tests on 28 metals, its plasma frequencies missed the measured ones by 13% in the median and were mostly too high, most of all in the magnets Fe and FeSn, at 1.7 and 2.6 times the measured."}, "notes": ["BoltzTraP2 interpolated the bands from 2018 irreducible k-points. The sums over the Fermi surface are at 300 K, without spin–orbit coupling. The plasma frequency is Drude's, unscreened. All electrons are taken to have one mean free path λ, which isn't calculated. Correlations that make electrons heavier are left out."], "caution": "Some of these results are doubtful; see the notes after them.", "values": {"plasma_frequency_eV": 0.58, "rms_fermi_velocity_1e5_m_per_s": 3.75, "resistivity_times_mean_free_path_1e-16_ohm_m2": 581, "lowest_plasma_frequency_eV": 0.53, "highest_plasma_frequency_eV": 0.64, "resistivity_times_mean_free_path_along_best_axis_1e-16_ohm_m2": 477, "resistivity_times_mean_free_path_along_worst_axis_1e-16_ohm_m2": 659}, "structure": {"cell": {"a": 13.232, "b": 4.319, "c": 9.067, "beta": 109.56}, "sites": [["Ba", "2a", 0, 0, 0], ["Ba", "4i", 0.3984, 0, 0.3198], ["Al", "4i", 0.2932, 0, 0.6532], ["Ge", "4i", 0.12, 0, 0.3953], ["Ge", "4i", 0.2849, 0, 0.9447]], "relaxed_in": "r²SCAN", "starting_structure": "a calculated one from the Alexandria database"}, "ground_state": {"method": "r²SCAN", "program": "dft", "energy_above_hull_meV_per_atom": 0, "magnetic_order": "none"}, "notes_on_the_results": {"notes": ["The plasma frequency is 0.64 eV at 14° from a, 0.56 along b and 0.53 at 14° from the normal to the ab plane, with a root mean square of 0.58. On their own k-mesh, these sums have 0.024 states per eV and atom at the Fermi level.", "The resistivity times λ is 477 × 10⁻¹⁶ Ω m² at 13° from a, 645 at 13° from the normal to the ab plane and 659 along b, with a harmonic mean of 581.", "In this method it has few carriers, whose number rests on a slight overlap of the bands, so these figures are only rough.", "The remaining notes are on the crystal's structure and ground state.", "The ground state's bands, in r²SCAN, touch or overlap only slightly, and that functional can close a real gap."]}, "run_times": {"this_property": ["r²SCAN single point with band energies, 7 runs (9 atoms, 225 k-points): from 11 s (bands at 104 k-points) to 59 s (bands at 2,018 k-points) on 16 vCPUs (AMD EPYC), summing to 3.1 min.", "BoltzTraP2, band interpolation and Boltzmann transport, 4 runs (9 atoms, 4 bands): from 2 s (104 irreducible k-points) to 14 s (2,018 irreducible k-points) on 4 vCPUs (AMD EPYC), summing to 21 s.", "Together these used 50 vCPU-minutes."]}}